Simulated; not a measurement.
{"formula": "K2Ni(H2P2O7)2·2H2O", "space_group": "P-1", "property": "effective masses", "method": {"name": "r²SCAN+U without spin–orbit coupling or phonons, as the bare bands' conductivity masses, averaged over each edge's carriers at 300 K", "program": "The DFT code and BoltzTraP2 26.3.1"}, "notes": ["A carrier's mass is the harmonic mean over directions.", "The distance to the next band is the least at one k-point, among the states within 0.1 eV of the edge.", "A density-of-states mass is that of one band with both spins which would hold as many carriers.", "The moments are held in their order, which a real crystal may have lost at 300 K. Another order, even of nearly the same energy, can halve or double a heavy mass.", "Values are capped at 50 mₑ. A heavier mass is only rough, and the interpolation's noise can make it far too light.", "These masses can depend strongly on the U, and with the same U two codes differed by a quarter in one of our tests. Real carriers in such a crystal may hop as small polarons, which are left out.", "Coordinates of k are in the reciprocal axes of the conventional cell.", "The remaining notes are on the crystal's structure and ground state.", "In our tests on oxides of divalent Mn or Ni, the gap in r²SCAN with a U was mostly too narrow, by up to 1.8 eV.", "r²SCAN+U can choose the wrong magnetic order, or give one to a crystal that really has none."], "caution": "Some of these results are doubtful; see the notes after them.", "values": {"electron_mass_mₑ": "over 50", "electron_masses_by_direction_mₑ": {"at 9° from a": 30, "at 19° from [1−1−1]": "over 50", "at 18° from [01−1]": "over 50"}, "electron_density_of_states_mass_mₑ": 13, "effective_density_of_conduction_states_at_300_K_per_cm3": 1.2e+21, "conduction_bottom_at": "zone-boundary point k = (0.5, 0.5, 0)", "distance_to_the_next_conduction_band_of_its_spin_eV": 0.01, "distance_to_the_conduction_bottom_of_the_other_spin_eV": 0.65, "hole_mass_mₑ": 11, "hole_masses_by_direction_mₑ": {"at 15° from [011]": 6.7, "at 13° from [01−1]": 9.0, "at 5° from the normal to the bc plane": "over 50"}, "hole_density_of_states_mass_mₑ": 9.0, "effective_density_of_valence_states_at_300_K_per_cm3": 6.7e+20, "valence_top_at": "zone-boundary point k = (0.5, 0, 0)", "distance_to_the_next_valence_band_of_its_spin_eV": 0.06, "distance_to_the_valence_top_of_the_other_spin_eV": 0.02}, "structure": {"cell": {"a": 6.833, "b": 7.327, "c": 7.521, "alpha": 80.52, "beta": 72.33, "gamma": 83.08}, "sites": [["K", "2i", 0.3889, 0.7633, 0.201], ["Ni", "1a", 0, 0, 0], ["H", "2i", 0.114, 0.3113, 0.7875], ["H", "2i", 0.1276, 0.1712, 0.6461], ["H", "2i", 0.2509, 0.4536, 0.0328], ["H", "2i", 0.4449, 0.2249, 0.4276], ["P", "2i", 0.1761, 0.2231, 0.2553], ["P", "2i", 0.252, 0.6884, 0.7402], ["O", "2i", 0.0485, 0.2062, 0.7699], ["O", "2i", 0.0655, 0.7339, 0.6463], ["O", "2i", 0.2046, 0.1052, 0.1023], ["O", "2i", 0.244, 0.8278, 0.8682], ["O", "2i", 0.243, 0.4887, 0.8326], ["O", "2i", 0.2631, 0.1411, 0.4143], ["O", "2i", 0.266, 0.4158, 0.1661], ["O", "2i", 0.4374, 0.71, 0.5581]], "relaxed_in": "r²SCAN+U (U = 2.4 eV on Ni)", "starting_structure": "a measured one from the Crystallography Open Database"}, "ground_state": {"method": "r²SCAN+U", "program": "dft", "energy_above_hull_meV_per_atom": 0, "magnetic_order": "ferromagnetic", "kind_of_order_is_decided_in_this_method": false}, "notes_on_the_results": {"notes": ["Electrons, whose edge lies at the zone-boundary point k = (0.5, 0.5, 0): 30.2 mₑ at 9° from a, 78 at 19° from [1−1−1] and 200 at 18° from [01−1], with a harmonic mean of 59. Their density-of-states mass, that of one band with both spins which would hold as many carriers as all their valleys do, is 13.5 mₑ. At the edge's own wavevector, the next band of its spin lies 0.13 eV higher. Among the states within 0.1 eV of the edge, that vertical distance falls to about 0.01 eV. The other spin's edge lies about 0.65 eV higher.", "Holes, whose edge lies at the zone-boundary point k = (0.5, 0, 0): 6.69 mₑ at 15° from [011], 9.02 at 13° from [01−1] and 83 at 5° from the normal to the bc plane, with a harmonic mean of 11.0. Their density-of-states mass, that of one band with both spins which would hold as many carriers as all their valleys do, is 8.97 mₑ. At the edge's own wavevector, the next band of its spin lies 0.19 eV lower. Among the states within 0.1 eV of the edge, that vertical distance falls to about 0.06 eV. The other spin's edge lies about 0.02 eV lower.", "The remaining notes are on the crystal's structure and ground state.", "The magnetic order is undecided, since the lowest states are too close to rank with confidence."], "on_the_method": {"known_error": "We have no test on magnets or on bands as narrow as its electrons' and holes', whose masses depend strongly on the functional and the U, and whose real carriers often hop as small polarons."}}, "run_times": {"this_property": ["r²SCAN+U single point with band energies, 4 runs (31 atoms, 144 k-points, spin-polarised): from 58 s (bands at 91 k-points) to 90 s (bands at 320 k-points) on 16 vCPUs (AMD EPYC), summing to 4.8 min.", "BoltzTraP2, band interpolation and Boltzmann transport (31 atoms, 10 bands, 358 irreducible k-points): 4 s on 4 vCPUs (AMD EPYC).", "Together these used 77 vCPU-minutes."]}}